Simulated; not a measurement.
{"film": "amorphous In–Ga–Zn oxide (In:Ga:Zn = 10:1:1)", "defect": "an oxygen vacancy", "method": "Plane-wave PAW DFT in VASP 6.6.1, with the potentials In_d, Ga_d_GW, Zn, O and H, at 450 eV, in a periodic amorphous cell of about 72 metal atoms, made self-consistent at the one k-point (¼, ¼, ¼). Each run begins with a rough one in PBEsol, which in a charged cell gives a BRMIX warning, as it starts from neutral atoms. Every run is a single point at a structure that r²SCAN relaxed in our DFT code, in a cell that a learned potential had quenched. A defect's structure is a minimum from a search about one site. It needn't be the lowest there, nor its charge the stable one. The cell has one defect for about 100 O, and a uniform background cancels any charge. Its O are matched to the perfect film's by the least movement, which also names any vacant site, and a distance from the defect is from the nearest of that site and its H. The O K edge is the absorption of X-rays by one O's 1s electron, in the dipole approximation, as the mean of three polarisations. The cell is made self-consistent, without spin, with a whole 1s electron or half of one taken from that O and from the cell, in the meta-GGA r²SCAN or LAK. With that density held, the empty levels are found at four special k-points. A line's energy is its level, plus the cost in total energy of the whole hole in the same functional, plus one constant for each method, which puts crystalline ZnO's highest peak at 537.6 eV, the median of seven published spectra, which span 1.1 eV. Lines are Gaussians, 1 eV wide at half height, and there are no vibrations or excitations of a second electron. Everything is for 528 to 548 eV. The edge is where the cross-section first reaches 0.25 Mb, the mean energy is weighted by it, and a peak is a maximum that stands out by 3% of the highest. An initial-state shift is the depth of r²SCAN's 1s level with no hole, less the mean in the perfect cell. For that, the levels of the half of the atoms that lie furthest from the defect are aligned with the perfect cell's. The O is the hydroxyl's, or at a vacancy the one within 4 Å whose level the vacancy changes most, up or down. It's compared with the O at the same site of the perfect film. A film's spectrum would be the mean over all its O. The initial-state shifts aren't corrected for the charged defect's periodic images or background. In, Ga and Zn count as bonded to O within 2.65, 2.35 and 2.5 Å, and to H within 2.45, 2.2 and 2.25, and H to O within 1.3.", "film's_making": "The film is modelled by 7 cubic, periodic and stoichiometric cells of 177 atoms, with no surface and no hydrogen of their own. A learned potential cooled each from a melt, at 30 K/ps from 1,900 to 700 K, at no pressure. Most compositions were cooled more slowly, but those like this one then tend to crystallise. 1 more of this film's cells was dropped for beginning to crystallise. r²SCAN relaxed the cells to zero pressure, though a cube keeps a shear stress of about 1 GPa, and aged them: it put a vacancy (neutral, and +2) or a proton at each O, or a hydride beside each metal atom, relaxed, undid that and relaxed again, and kept any form that was over 0.04 eV lower with no O–O or metal–metal bond. A wider search can still find lower ones. A sputtered or ALD film isn't made so, and its structure may differ.", "known_errors": "At three sites in r²SCAN with a whole hole, a 3×3×3 mesh in place of the four k-points changed the cross-section by 1% on average, and moved the edge and peaks by at most 0.1 eV, though a faint peak can come or go. No larger cell was tried, and no second code has repeated a spectrum.", "lab_check": "Six measured peaks of crystalline β-Ga₂O₃, In₂O₃ and Mg(OH)₂ were compared with our nearest ones. On the scale that we had fixed beforehand, from the highest peaks of ZnO and MgO, r²SCAN's with a whole hole were 1.0 eV off on average, or 30% of the peaks' spacing, which misses our bar of 15%. That matched different peaks of MgO, so after seeing the spectra we set the scale here on ZnO alone. On it the miss is 0.5 eV (15%) with a whole hole in either functional, which is no fresh test. Half a hole does as well on the oxides, but gives no separate first peak in the hydroxide. The heights weren't checked, and we found no measured spectrum of a film like these or of a defect.", "series": "O K edges: oxygen vacancies in amorphous In–Ga–Zn oxide (In:Ga:Zn = 10:1:1)", "cell": {"name": "cell 4, site 123", "atoms_with_no_defect": "In60 Ga6 Zn6 O105", "side_Å": 13.36, "film's_density_g/cm³": 6.57}, "charge": "+2", "metals_about_the_vacant_site_in_the_perfect_film": "In4", "atoms_within_4_Å_of_the_defect_or_described_below,_by_their_numbers_in_this_cell,_xyz_in_Å": "the vacant site: 0.00 0.00 0.00; O 124: -0.70 -0.09 -1.20; In 30: -0.75 2.01 -0.07; In 28: -1.88 -1.41 -0.10; O 92: 1.17 1.88 0.91; In 18: 0.92 -1.19 -2.06; In 3: 1.20 0.15 2.29; O 121: 1.90 -1.50 1.37; O 106: -1.82 -1.18 1.95; O 75: -0.49 2.54 -2.06; O 110: -0.46 0.92 3.23; O 154: -2.84 1.82 0.38; Zn 71: -1.36 0.97 -2.97; O 172: 1.56 -2.82 -1.11; O 113: -1.14 -3.29 0.46; O 95: 1.92 0.10 -3.32; In 11: -2.47 0.41 3.07", "O": "atom 124", "is": "the most changed O within 4 Å", "neighbours_(and_how_many_O_each_metal_has)": "In at 2.09 Å (5 O), In at 2.13 Å (4 O), Zn at 2.17 Å (4 O), In at 2.39 Å (5 O)", "from_the_defect_Å": 1.39, "in_the_perfect_film": "Zn at 1.98 Å (4 O), Zn at 1.99 Å (5 O), In at 2.13 Å (5 O), In at 2.14 Å (5 O)", "moved_from_there_Å": 1.33, "initial-state_shift_in_r²SCAN_eV": 1.26, "of_which_the_change_from_the_perfect_film_eV": 1.08, "absorption_in_the_perfect_film": {"cross-section_in_Mb_at_every_0.5_eV_from_528_eV": {"r²SCAN, whole hole": "0.00 0.00 0.00 0.00 0.01 0.04 0.10 0.20 0.34 0.51 0.67 0.81 0.95 1.06 1.00 0.85 0.74 0.62 0.53 0.50 0.49 0.53 0.54 0.49 0.44 0.44 0.50 0.50 0.48 0.51 0.63 0.65 0.57 0.47 0.41 0.40 0.37 0.36 0.38 0.39 0.40", "r²SCAN, half a hole": "0.00 0.00 0.00 0.01 0.03 0.08 0.16 0.27 0.40 0.52 0.61 0.74 0.93 1.13 1.14 1.09 0.95 0.78 0.67 0.59 0.61 0.67 0.64 0.56 0.53 0.56 0.57 0.55 0.53 0.60 0.71 0.74 0.68 0.59 0.52 0.46 0.43 0.44 0.45 0.45 0.45", "LAK, whole hole": "0.00 0.00 0.00 0.00 0.01 0.04 0.11 0.21 0.34 0.51 0.66 0.82 0.96 1.04 0.95 0.82 0.71 0.58 0.50 0.48 0.48 0.51 0.51 0.46 0.41 0.42 0.48 0.48 0.46 0.49 0.61 0.63 0.54 0.45 0.41 0.40 0.37 0.36 0.38 0.39 0.39"}, "peaks_in_eV_(and_Mb)": {"r²SCAN, whole hole": "534.6 (1.07), 538.8 (0.54), 541.2 (0.51), 543.3 (0.66)", "r²SCAN, half a hole": "534.7 (1.16), 538.6 (0.67), 540.8 (0.57), 543.4 (0.74)", "LAK, whole hole": "534.5 (1.04), 538.8 (0.52), 543.3 (0.64)"}, "edge_eV": {"r²SCAN, whole hole": 531.68, "r²SCAN, half a hole": 531.43, "LAK, whole hole": 531.67}, "mean_energy_eV": {"r²SCAN, whole hole": 538.81, "r²SCAN, half a hole": 538.93, "LAK, whole hole": 538.8}}, "absorption_with_the_defect": {"cross-section_in_Mb_at_every_0.5_eV_from_528_eV": {"r²SCAN, whole hole": "0.00 0.00 0.00 0.00 0.00 0.03 0.09 0.20 0.51 1.03 1.28 1.17 1.01 0.90 0.76 0.64 0.59 0.61 0.64 0.66 0.64 0.51 0.42 0.39 0.38 0.35 0.31 0.30 0.32 0.35 0.34 0.31 0.29 0.29 0.30 0.34 0.39 0.39 0.40 0.41 0.40", "r²SCAN, half a hole": "0.00 0.00 0.00 0.00 0.01 0.04 0.12 0.28 0.61 0.99 1.19 1.19 1.22 1.13 0.95 0.83 0.77 0.82 0.90 0.90 0.74 0.62 0.58 0.56 0.50 0.42 0.38 0.38 0.41 0.40 0.36 0.33 0.32 0.32 0.35 0.41 0.41 0.42 0.44 0.43 0.42", "LAK, whole hole": "0.00 0.00 0.00 0.00 0.01 0.04 0.11 0.21 0.57 1.11 1.26 1.10 0.96 0.85 0.71 0.61 0.57 0.60 0.62 0.62 0.61 0.50 0.41 0.37 0.36 0.33 0.30 0.29 0.30 0.34 0.34 0.31 0.29 0.29 0.31 0.35 0.39 0.39 0.39 0.40 0.39"}, "peaks_in_eV_(and_Mb)": {"r²SCAN, whole hole": "533.0 (1.28), 537.6 (0.66), 542.6 (0.35)", "r²SCAN, half a hole": "534.0 (1.22), 537.2 (0.92)", "LAK, whole hole": "532.9 (1.27), 537.7 (0.63), 542.8 (0.35)"}, "edge_eV": {"r²SCAN, whole hole": 531.64, "r²SCAN, half a hole": 531.43, "LAK, whole hole": 531.59}, "mean_energy_eV": {"r²SCAN, whole hole": 537.94, "r²SCAN, half a hole": 537.94, "LAK, whole hole": 537.91}}, "change_from_the_perfect_film_eV": {"edge": {"r²SCAN, whole hole": -0.04, "r²SCAN, half a hole": 0.0, "LAK, whole hole": -0.07}, "mean energy": {"r²SCAN, whole hole": -0.87, "r²SCAN, half a hole": -0.99, "LAK, whole hole": -0.89}}, "run_times": ["r²SCAN ground state, with core levels and field gradients, in VASP, 2 runs (176 to 177 atoms): 661 to 759 s each on 16 vCPUs (Intel Xeon).", "r²SCAN single point with a core hole, and its absorption at that density, in VASP, 2 runs (176 to 177 atoms): 2,562 to 2,613 s each on 16 vCPUs (AMD EPYC).", "r²SCAN single point with half a core hole, and its absorption at that density, in VASP, 2 runs (176 to 177 atoms): 1,906 to 2,653 s each on 16 vCPUs (AMD EPYC, Intel Xeon).", "LAK single point with a core hole, and its absorption at that density, in VASP, 2 runs (176 to 177 atoms): 2,234 to 3,657 s each on 16 vCPUs (AMD EPYC, Intel Xeon).", "LAK ground state, with core levels and field gradients, in VASP, 2 runs (176 to 177 atoms): 1,038 to 1,096 s each on 16 vCPUs (AMD EPYC)."]}